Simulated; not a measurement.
{"formula": "C16H8MnN10O4", "space_group": "P2_1/c", "property": "magnetic ground state among collinear orders", "method": {"name": "r²SCAN+rVV10", "program": "dft", "known_error": "On insulators without a U in our tests, it told rightly whether a magnet has a net moment or is an antiferromagnet in 124 of 135, missed measured ordered moments by 0.4 μB on average, and gave an order to 9 of 22 that really have none. Its competing phases and elements may have used any of our builds. Put on one zero, their energies agreed within 0.13 meV per atom in nine of ten, but about one magnetic run in fifty ended in another state."}, "notes": ["The moments are spins alone, and a site's is that within a sphere whose radius is about 0.4 of its atom's shortest bond.", "Without a U, the gap in r²SCAN+rVV10 of a compound with moments on an open d shell can be several times too narrow."], "caution": "Some of these results are doubtful; see the notes after them.", "values": {"magnetic_order": "ferromagnetic", "kind_of_order_is_decided_in_this_method": false, "net_moment_μB_per_formula_unit": 5.0, "magnetisation_T": 0.12, "site_moments_μB": {"Mn": 4.2}, "list_of_orders": [{"order": "spins opposed in all of the Mn–Mn pairs at 5.32 Å and all at 10.01 Å", "energy_meV_per_magnetic_atom": -0.2}, {"order": "spins opposed in all of the Mn–Mn pairs at 5.32 Å and half at 10.01 Å", "energy_meV_per_magnetic_atom": -0.2}, {"order": "spins opposed in all of the Mn–Mn pairs at 5.32 Å and none at 10.01 Å", "energy_meV_per_magnetic_atom": -0.1}, {"order": "spins opposed in none of the Mn–Mn pairs at 5.32 Å and all at 10.01 Å", "energy_meV_per_magnetic_atom": -0.1}, {"order": "parallel spins", "energy_meV_per_magnetic_atom": 0}]}, "structure": {"cell": {"a": 5.317, "b": 10.514, "c": 17.037, "beta": 93.1}, "sites": [["Mn", "2a", 0, 0, 0], ["C", "4e", 0.0705, 0.1163, 0.7184], ["C", "4e", 0.1654, 0.2467, 0.1118], ["C", "4e", 0.2178, 0.1413, 0.6541], ["C", "4e", 0.2766, 0.1088, 0.363], ["C", "4e", 0.4196, 0.0642, 0.6321], ["C", "4e", 0.4149, 0.6023, 0.2341], ["C", "4e", 0.4468, 0.6111, 0.9322], ["C", "4e", 0.4894, 0.0487, 0.3337], ["O", "4e", 0.23, 0.6294, 0.5791], ["O", "4e", 0.3107, 0.0096, 0.926], ["N", "4e", 0.0556, 0.5991, 0.7294], ["N", "4e", 0.0988, 0.156, 0.3866], ["N", "4e", 0.1292, 0.1545, 0.0758], ["N", "4e", 0.3395, 0.6521, 0.9836], ["N", "4e", 0.3463, 0.6472, 0.2913], ["H", "4e", 0.166, 0.6251, 0.6322], ["H", "4e", 0.2128, 0.7178, 0.5625], ["H", "4e", 0.3221, 0.5506, 0.3829], ["H", "4e", 0.465, 0.0606, 0.9276]], "relaxed_in": "r²SCAN+rVV10", "starting_structure": "a measured one from the Crystallography Open Database"}, "ground_state": {"method": "r²SCAN+rVV10", "program": "dft", "energy_above_hull_meV_per_atom": 382}, "notes_on_the_results": {"notes": ["By their coarse meshes of k-points, the list's energies can be several meV off.", "The lowest orders that were compared lie within 1 meV per magnetic atom of each other, so in this method the crystal would order only below about 10 K, if at all, unless other pairs of spins couple more strongly.", "The magnetic order is undecided, since the lowest states are too close to rank with confidence. One of them has opposed spins and no net moment, and the values are for another.", "No state is clearly lower than this one, of those found from six collinear starts. The list's distances and energies, per Mn, are from rougher runs with fewer k-points, on the structure relaxed from parallel spins. With the two compared states relaxed and with the full k-points, the lowest of them lies 0.1 meV per Mn below this state, which is too little to count. The list leaves out further states, from −0.1 up."]}}